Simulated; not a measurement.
{"material": "amorphous Si₃₆Al₃₂Ti₂₅P₇ oxide", "nominal_atomic_percent": {"Al": 11.13, "O": 65.22, "P": 2.43, "Si": 12.52, "Ti": 8.7}, "how_its_cells_were_made": "The learned potential PET-MAD-S 1.6 cooled 6 melts of about 101 atoms (starting temperature 3900 to 4300 K) at 86 to 94 K/ps, with its pressure corrected to DFT's, to 45% of their starting temperature, and then to 300 K in a few ps. VASP, in r²SCAN+rVV10 without spin, then relaxed each glass's atoms and volume at 0 K. Springs kept the hot anions from pairing. So fast a quench leaves more disorder than a real glass has, and the composition may really crystallise or unmix.", "cell": "Number 4 of 6. One cell's values scatter about the glass's.", "atoms_in_the_cell": {"Al": 12, "O": 67, "P": 2, "Si": 13, "Ti": 9}, "structure": {"method": "A learned potential's quench, last relaxed in r²SCAN+rVV10 by our DFT code.", "cubic_cell_side_angstrom": 10.88, "positions_angstrom": {"Al": [[10.85, 5.03, 9.5], [9.77, 0.92, 4.04], [10.44, 1.01, 6.98], [5.22, 7.68, 0.61], [5.76, 2.21, 10.33], [2.37, 1.98, 5.88], [9.42, 3.68, 2.72], [3.9, 4.39, 5.4], [4.03, 8.98, 8.8], [5.0, 8.48, 3.33], [1.0, 7.65, 7.69], [6.91, 7.65, 8.09]], "O": [[5.33, 9.39, 1.88], [2.09, 1.69, 4.09], [2.99, 1.53, 9.94], [1.3, 6.98, 6.02], [5.82, 4.61, 5.06], [9.32, 10.68, 9.69], [4.51, 7.09, 2.2], [7.47, 9.18, 8.57], [3.5, 8.55, 4.33], [3.13, 5.03, 9.14], [4.14, 2.58, 5.34], [10.18, 5.96, 0.23], [10.38, 10.85, 5.49], [7.98, 4.13, 3.52], [1.55, 4.03, 2.63], [0.75, 9.44, 10.14], [3.56, 5.36, 3.89], [0.33, 6.78, 9.05], [5.99, 2.39, 3.59], [8.42, 9.07, 5.58], [1.5, 9.96, 3.06], [1.61, 6.86, 0.68], [10.62, 4.82, 5.37], [7.5, 2.43, 10.31], [1.37, 6.6, 3.44], [6.91, 7.31, 0.74], [7.67, 3.44, 6.66], [9.41, 3.9, 9.62], [4.59, 0.21, 4.15], [7.62, 6.35, 9.01], [2.72, 7.86, 8.26], [10.63, 8.32, 1.73], [0.55, 0.26, 8.13], [2.2, 3.92, 5.84], [5.47, 5.02, 7.77], [1.82, 1.7, 1.6], [8.48, 1.75, 4.75], [5.62, 4.71, 2.46], [10.58, 2.37, 3.3], [7.21, 10.06, 0.16], [3.69, 6.01, 6.25], [7.22, 6.91, 6.46], [7.71, 4.72, 0.41], [5.16, 7.83, 8.05], [4.68, 6.47, 10.31], [10.23, 5.27, 2.69], [2.36, 0.08, 5.85], [5.29, 0.91, 0.53], [1.05, 4.15, 10.77], [8.76, 1.2, 7.3], [5.17, 1.65, 8.75], [9.1, 8.21, 10.41], [2.97, 2.01, 7.56], [10.66, 8.51, 4.36], [0.47, 2.34, 6.27], [4.78, 9.17, 10.44], [0.26, 1.29, 10.44], [4.98, 3.72, 10.56], [0.48, 4.43, 7.92], [3.35, 5.01, 1.14], [9.79, 10.54, 2.88], [9.3, 3.0, 1.11], [10.62, 8.71, 7.08], [6.37, 8.03, 4.24], [6.3, 1.23, 5.99], [8.76, 6.73, 4.44], [3.68, 10.59, 8.32]], "P": [[8.49, 3.49, 10.76], [3.72, 1.22, 8.6]], "Si": [[0.0, 9.36, 2.9], [0.67, 3.99, 6.43], [5.67, 10.27, 0.55], [5.28, 1.54, 4.77], [1.33, 2.48, 2.92], [4.05, 4.98, 10.5], [10.03, 9.25, 5.71], [7.8, 1.85, 6.21], [8.25, 9.53, 9.92], [4.23, 5.49, 2.42], [6.43, 3.94, 3.62], [0.04, 10.79, 9.59], [7.67, 7.72, 5.08]], "Ti": [[6.8, 4.98, 6.68], [2.57, 6.94, 4.77], [2.79, 10.54, 4.26], [3.96, 6.28, 8.05], [0.9, 5.4, 1.44], [0.15, 7.81, 10.84], [8.16, 6.48, 10.72], [1.6, 2.33, 10.83], [10.53, 6.26, 4.25]]}}, "density": {"method": "The volume that VASP's r²SCAN+rVV10 gave after the learned potential's quench.", "known_error": "It was 4% from the measured density (root mean square) in 45 oxide glasses and dense films.", "g_per_cm3": 2.91}, "thermal_conductivity": {"method": "Calculated by the harmonic theory of Allen and Feldman, in r²SCAN+rVV10 without spin, by our plane-wave PAW DFT code. That relaxed the cell's atoms again at its volume, to 0.003 eV/Å, and found its force constants by perturbation theory, at 500 eV and Γ. They were interpolated to 4×4×4 wavevectors, with the long-ranged forces of the Born charges. A mode's diffusivity sums its couplings to the others by the heat flux, and we gave that sum's delta function a Gaussian's standard deviation of 1.4 meV, which is four spacings of the lower half of the modes. The modes have Bose–Einstein statistics, and the structure is frozen at every temperature. Anharmonicity, the long free paths of sound waves, any electrons' heat and a film's interfaces are left out.", "known_error": "It usually reads low, and it failed its check on films. For about 55 bulk oxide glasses at room temperature, it gave a median 0.8 of the measured value, and 0.65 to 1.1 for eight in ten. About a quarter of those were measured as diffusivities, which we multiplied by our own heat capacities. For 19 oxide and nitride films the median was 0.8 too, but that range was 0.5 to 1.6, and it predicted the changes between one laboratory's films no better than assuming none. In–Zn and In–Ga–Zn oxides read 0.45 to 0.75, and no oxide of Hf or Zr could be checked. Other temperatures are nearly unchecked, and the cold values can be much lower still, as Si₃N₄'s was at 100 K.", "cautions": ["Some of these results are doubtful; see the notes after them."], "at_300_k_w_per_m_k": 0.994, "along_x_y_and_z_at_300_k_w_per_m_k": [0.972, 1.06, 0.948], "by_temperature_w_per_m_k": {"100 K": 0.47, "150 K": 0.669, "200 K": 0.812, "250 K": 0.916, "300 K": 0.994, "400 K": 1.1, "500 K": 1.16, "600 K": 1.2}, "notes_on_the_results": {"cautions": ["In this cell, some interpolated modes away from Γ are imaginary, and are left out."]}}, "dielectric_response": {"method": "Perturbation theory in r²SCAN+rVV10 by our DFT code, on a shifted 2×2×2 mesh, with the ions' part from the harmonic modes at Γ. One soft mode can dominate that part in a cell.", "known_error": "These weren't themselves checked against measurements. In 356 oxide cells both constants were a median 2% above those of a method in VASP, whose static constant erred by about 25% against measured oxides. That one was 1.6 to 1.8 times too high for five of nine films with much La or Zr, and only 0.4 to 0.6 of the four highest measured constants, those of Nb₂O₅, SrTa₂O₆, LaLuO₃ and a bismuth borate.", "electronic_dielectric_constant": 2.98, "static_dielectric_constant": 9.16, "mean_born_charges_e": {"Al": 2.91, "O": -1.85, "P": 3.8, "Si": 3.43, "Ti": 4.13}}, "run_times": ["r²SCAN+rVV10 relaxation, perturbation theory with a field and Allen–Feldman sums in our DFT code (103 atoms): 550 s on 16 vCPUs (AMD EPYC)."]}